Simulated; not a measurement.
{"formula": "Fr2PaOCl5", "space_group": "I4mm", "property": "relaxed structure and formation energy", "method": {"name": "r²SCAN+rVV10", "program": "dft", "known_error": "On compounds of Pa to Cm in our tests, with or without rVV10, it missed over 50 measured formation enthalpies by 0.07 to 0.08 eV per atom and 147 volumes by 2.2% on average."}, "notes": ["The values with spin–orbit coupling rest on a further run, with no atom moved. All the others leave it out. With Pa to Cm we haven't tested the coupling's effect on the formation energy against measurement, and it can differ much between functionals and between programs.", "The hull is built from a list of measured and predicted phases of these elements, in the same method. Most of those were relaxed by a learned potential and then loosely by DFT, which in a few left the potential's cell as it was.", "A label such as Cl1 counts that element's sites, in the structure's order.", "Our list of phases has no other structure of this formula, so none was compared.", "Nearly all the compounds of Fr from which the hull is built are copies of like elements' compounds, so a missing competing phase is likelier than usual.", "Few compounds of Pa have been made, so a missing competing phase is likelier than usual.", "Francium and protactinium have no stable isotopes, so this crystal is radioactive.", "Where empty 5f levels set the gap, that in r²SCAN+rVV10 can be far narrower than a hybrid functional's, and we haven't tested it against measurement.", "With spin–orbit coupling a gap in r²SCAN+rVV10 is usually too narrow, so it needn't be nearer the real one than the gap without."], "values": {"formation_energy_eV_per_atom": -2.534, "energy_above_hull_meV_per_atom": 0, "band_gap_eV": 3.65, "gap_is_direct": false, "least_direct_gap_eV": 3.67, "density_g_per_cm3": 4.95, "volume_Å3_per_atom": 32.45, "magnetic_order": "none", "formation_energy_with_spin_orbit_eV_per_atom": -2.538, "band_gap_with_spin_orbit_eV": 3.38, "least_direct_gap_with_spin_orbit_eV": 3.39, "dimensions_of_bonding": 3, "is_polar": true, "nearest_neighbours_Å": {"Pa–O": 1.84, "Pa–Cl": 2.64, "Fr–Cl": 3.71}, "neighbours": {"Fr": "10 Cl (4 at 3.71, 4 at 3.72 and 2 at 3.74 Å) and 2 O at 3.80 Å [FrCl₁₀O₂ cuboctahedron]", "Pa": "1 O at 1.84 Å and 5 Cl (1 at 2.64 and 4 at 2.66 Å) [PaOCl₅ octahedron, uneven bonds]", "O": "1 Pa at 1.84 Å and 4 Fr at 3.80 Å", "Cl1": "1 Pa at 2.64 Å and 4 Fr at 3.74 Å", "Cl2": "1 Pa at 2.66 Å and 4 Fr (2 at 3.71 and 2 at 3.72 Å)"}, "lowest_mixture_of_other_formulas": [{"formula": "FrPaCl6", "space_group": "R-3m", "share_of_atoms": 0.444, "formation_energy_eV_per_atom": -2.264, "structure_is_by_analogy": true}, {"formula": "FrCl", "space_group": "Pm-3m", "share_of_atoms": 0.333, "formation_energy_eV_per_atom": -2.266, "structure_is_by_analogy": true}, {"formula": "PaO2Cl", "space_group": "Cmcm", "share_of_atoms": 0.222, "formation_energy_eV_per_atom": -3.411, "structure_is_by_analogy": true}], "energy_above_that_mixture_meV_per_atom": -14}, "structure": {"cell": {"a": 7.483, "c": 10.43}, "sites": [["Fr", "4b", 0, 0.5, 0], ["Pa", "2a", 0, 0, 0.2376], ["O", "2a", 0, 0, 0.0611], ["Cl", "2a", 0, 0, 0.4903], ["Cl", "8c", 0.2511, 0.2511, 0.2507]], "relaxed_in": "r²SCAN+rVV10", "before_relaxation": {"source": "a guess, made by putting other elements into a known structure and scaling its cell", "space_group": "I4mm", "cell": {"a": 7.522, "c": 11.464}, "sites": [["Fr", "4b", 0, 0.5, 0], ["Pa", "2a", 0, 0, 0.232], ["O", "2a", 0, 0, 0.073], ["Cl", "2a", 0, 0, 0.4738], ["Cl", "8c", 0.2365, 0.2365, 0.2522]]}}, "notes_on_the_results": {"notes": ["DFT reaches this structure both by itself and after a learned potential has taken the relaxation's first steps. No distortion of lower symmetry was looked for, except any that an order of spins or orbitals brings, so the crystal may be unstable against one.", "The formation energy is relative to bcc Fr (a calculated form, as the solid has never been made), tetragonal Pa, O₂ molecules and Cl₂ molecules.", "No moments survive from a start with parallel spins.", "The band gap is indirect, from a point near k = (0.2, 0.2, 1) to Γ. The least direct gap lies at a point near k = (0.2, 0.2, 1). Here k is in the reciprocal axes of the conventional cell."]}, "run_times": {"relaxation_and_ground_state": ["The learned potential PET-MAD, first guess at the structure, which DFT may not use (9 atoms): 26 s on 4 vCPUs (Intel Xeon).", "r²SCAN+rVV10 single point, 4 runs (9 atoms): from 38 s (3×3×3 k-mesh) to 1.8 min (3×3×3 k-mesh, spin-polarised) on 4 vCPUs, summing to 3.8 min.", "r²SCAN+rVV10 relaxation, 3 runs (9 atoms): from 74 s (3×3×3 k-mesh, 2 steps) to 3.5 min (45 k-points, 8 steps) on 4 vCPUs (Intel Xeon), summing to 7.2 min.", "r²SCAN+rVV10 single point with band energies, 2 runs (9 atoms, 3×3×3 k-mesh): 43 s (bands at 11 k-points) and 85 s (bands at 38 k-points) on 4 vCPUs (Intel Xeon).", "r²SCAN+rVV10+SOC single point with band energies, 2 runs (9 atoms, 3×3×3 k-mesh): 48 s (bands at 10 k-points) and 3.2 min (with a search for the band edges over many further k-points) on 16 vCPUs (Intel Xeon).", "Together these used 2.0 vCPU-hours."]}}